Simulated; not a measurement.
{"material": "amorphous SiO₂/largely crystalline HfO₂ with an oxide layer of 50% Ta and 50% Y", "family": "dipole layers between amorphous silica and largely crystalline hafnia", "design": {"dopant": "Y", "codopant": "Ta", "share": 50}, "added_cations_1e14_per_cm2": {"Ta": 3.63, "Y": 3.63}, "method": "Learned potentials made this structure. NEP89 quenched the two films, and PET-MAD relaxed them, and then, with every mass set to 25 u, melted the middle of the stack at 5000 K, held it at 3200 K for 4.5 ps, cooled it to 1400 K in 9 ps and then to 100 K, and relaxed it. r²SCAN at 500 eV (PAW, Γ point, dipole correction) then relaxed it for up to 12 steps, towards 0.12 eV/Å. Atoms tagged 0 stayed where the potentials put them, and those tagged 2 moved as one body. The undoped stacks' and crystalline oxides' values were calculated beforehand in the DFT code, with the same PAW files. A threshold shift is the vacuum step of a blank, which is the same stack with a layer of HfO₂, less this stack's.", "check_against_measurements": "This method missed its check: for six elements, differences between mean shifts were 0.32 V off, where 0.25 was allowed and predicting no change gives 0.44. That supports a large change's direction, and not its size. The other quantities are unchecked. Measured with Y alone, in other stacks: −0.14 V for 0.1 nm of its oxide, and −0.22 V for 0.7 nm (Zheng et al., IEEE Transactions on Electron Devices, 2022).", "limits": "There is no silicon channel, gate metal or fixed charge, and the layer was put at the interface by hand. The potentials have no explicit long-range electrostatics. PET-MAD's energies favour large dipoles more than r²SCAN's do, so it probably exaggerates differences between layers. The slab's free faces can set its gap. The melt's height is fixed by an assumed volume for each oxide, which the added thickness mostly repeats.", "note": "This is one small glass. Its step scatters from glass to glass by 0.6 to 1.2 V, depending on the layer, so only the mean of many is a prediction. A state's shares are as the DFT code divides it among the atoms, and another division would give other shares.", "zero_of_the_shifts": "The blank only adds HfO₂ to HfO₂, which should shift nothing, yet its vacuum step lies 0.26 ± 0.05 V from that of the stack with no layer, for an unknown cause. So the zero of these shifts is unsure by about that much, and those from the blank were mostly more negative than the measured ones. This layer's mean shift is negative from the blank and positive from the stack with no layer, so the calculation doesn't show which way it moves a threshold.", "threshold_shift_of_all_cells_V": {"mean": -0.255, "standard_error": 0.076, "cells": 125, "mean_from_the_stack_with_no_layer": 0.014}, "r2SCAN": {"vacuum_step_hafnia_less_silica_eV": -1.852, "slab_gap_eV": 4.133, "highest_filled_state_shares": {"O": 0.96, "Si": 0.01, "Hf": 0.01, "Ta": 0.01, "Y": 0.01}, "lowest_empty_state_shares": {"O": 0.39, "Si": 0.0, "Hf": 0.29, "Ta": 0.31, "Y": 0.01}, "threshold_shift_V": 0.149, "largest_force_left_eV_per_angstrom": 0.161, "dopants": {"Ta": {"effective_coordination_number": 4.72, "oxygen_bond_angstrom": 1.923, "share_of_its_oxygens_on_Si": 0.05, "share_of_its_oxygens_on_Hf": 0.65}, "Y": {"effective_coordination_number": 5.08, "oxygen_bond_angstrom": 2.259, "share_of_its_oxygens_on_Si": 0.16, "share_of_its_oxygens_on_Hf": 0.58}}, "Si_O_Si_bridges": 46, "oxygens_on_one_Si": 4, "O_O_bonds": 0}, "structure_from_the_learned_potentials": {"cell_angstrom": [10.5, 10.5, 29.0], "elements": "O O O O O Si Si Si Si O Si Si O O O O O O O O Si Si O O Si Si O O O O Si O O Si Si O O Si O O Si Si Si Si O Si O O O O O O Si Si O O O Si O O O O O Si O O O O O Si O O Hf O Hf Hf Hf Hf O O O O O O O O O O O Hf O O O O O O O O O O O O O O Hf Hf Hf O O O O O Hf Hf Hf O O O O O Hf Hf Hf Hf Hf Hf O Hf O Hf Hf O O O O O Hf Hf O O Hf O O O Ta Ta O O O Y Ta Y O O O O Y O O O O O O Ta O O Y O", "tags": "011010011110010011100101011000111100001111111011100001110000000000111001221111211121211221222121121212211212212121211212122122221122111121222112111111111111111111111111", "positions_angstrom": [[1.5, 6.109, 8.433], [9.32, 5.038, 14.841], [2.561, 0.872, 12.499], [9.453, 1.032, 5.106], [4.642, 9.215, 13.488], [4.208, 8.184, 6.112], [9.647, 2.476, 5.901], [9.442, 8.802, 12.567], [1.352, 7.747, 11.311], [4.22, 9.738, 10.871], [7.307, 4.672, 9.422], [3.072, 6.487, 8.3], [7.533, 4.379, 7.803], [0.496, 8.814, 12.157], [8.498, 3.562, 5.488], [2.8, 2.696, 7.426], [2.212, 1.398, 9.734], [0.268, 1.67, 11.455], [5.346, 7.462, 11.596], [9.347, 2.106, 7.464], [7.524, 4.675, 6.216], [9.38, 6.363, 10.977], [7.769, 8.031, 7.545], [4.686, 4.962, 11.69], [6.704, 9.218, 7.575], [0.358, 7.229, 8.728], [7.649, 7.438, 15.821], [3.265, 4.152, 5.341], [8.193, 6.123, 5.832], [9.105, 8.671, 5.305], [1.925, 1.754, 11.324], [8.114, 2.091, 11.598], [9.214, 0.618, 9.603], [6.597, 2.143, 11.012], [9.963, 10.041, 5.618], [0.976, 9.902, 5.098], [5.645, 8.907, 6.39], [2.952, 1.328, 8.29], [6.346, 0.689, 10.382], [2.692, 3.226, 11.49], [5.0, 6.186, 10.669], [4.254, 8.587, 12.052], [9.298, 1.044, 11.168], [4.096, 3.566, 12.245], [9.482, 7.098, 9.558], [2.338, 2.895, 5.869], [8.895, 10.21, 12.017], [3.692, 6.53, 9.786], [6.228, 5.856, 9.66], [3.351, 7.867, 7.465], [0.69, 3.065, 5.737], [9.98, 10.101, 7.24], [4.397, 5.188, 5.979], [5.163, 10.332, 9.704], [5.866, 9.093, 8.951], [4.026, 3.463, 13.86], [5.934, 4.643, 5.776], [2.359, 10.478, 5.713], [3.961, 5.355, 7.548], [3.424, 9.337, 5.292], [2.252, 0.192, 7.346], [2.692, 1.472, 5.119], [4.458, 0.77, 8.554], [8.807, 7.499, 6.438], [10.143, 7.243, 7.301], [4.354, 6.725, 5.364], [1.261, 8.205, 9.721], [8.537, 5.023, 10.518], [6.618, 3.297, 9.895], [9.003, 0.622, 8.022], [7.481, 0.161, 7.592], [0.488, 6.305, 11.446], [3.805, 4.992, 23.473], [4.955, 3.241, 23.898], [7.795, 8.617, 19.751], [5.516, 3.175, 18.473], [0.088, 6.773, 18.481], [0.103, 10.21, 18.553], [10.205, 3.25, 23.902], [1.409, 10.276, 20.288], [1.322, 8.467, 18.365], [5.22, 0.207, 16.15], [2.513, 3.248, 23.848], [9.156, 3.344, 20.022], [5.275, 4.992, 22.084], [6.641, 3.215, 20.213], [1.384, 6.724, 20.265], [5.274, 8.494, 22.081], [10.201, 10.249, 23.897], [5.953, 8.661, 16.202], [7.759, 10.248, 23.847], [7.801, 8.498, 21.89], [5.276, 1.495, 22.079], [2.667, 0.592, 15.522], [2.51, 10.245, 23.844], [9.172, 10.193, 20.016], [1.79, 0.933, 18.039], [2.554, 1.5, 21.889], [8.824, 1.926, 15.547], [2.552, 8.499, 21.885], [9.69, 1.536, 18.379], [4.952, 10.244, 23.894], [4.95, 6.742, 23.896], [3.838, 6.818, 19.656], [5.377, 6.568, 18.412], [1.14, 10.25, 22.371], [2.862, 1.478, 19.737], [7.803, 4.996, 21.892], [10.201, 6.746, 23.898], [6.39, 8.332, 18.136], [7.758, 6.751, 23.847], [7.6, 9.962, 16.145], [6.394, 3.244, 22.372], [8.061, 1.455, 19.774], [1.143, 3.251, 22.373], [3.747, 10.106, 19.239], [6.582, 6.758, 20.205], [7.805, 1.5, 21.891], [6.708, 10.286, 20.256], [7.762, 3.248, 23.849], [2.78, 4.953, 19.713], [3.803, 8.493, 23.47], [9.053, 8.497, 23.475], [8.06, 5.047, 19.834], [6.389, 6.744, 22.373], [9.056, 4.996, 23.476], [2.509, 6.749, 23.84], [3.808, 1.494, 23.473], [3.975, 8.708, 16.979], [0.048, 3.371, 18.514], [6.391, 10.245, 22.372], [0.024, 8.499, 22.085], [6.966, 1.719, 18.07], [4.127, 4.814, 18.002], [9.164, 8.576, 18.13], [10.435, 10.053, 16.449], [9.057, 1.499, 23.476], [2.656, 8.507, 19.832], [0.026, 1.503, 22.085], [2.554, 4.994, 21.887], [1.138, 6.748, 22.369], [5.411, 6.483, 16.296], [4.144, 1.759, 17.973], [0.024, 4.998, 22.083], [9.244, 8.555, 16.033], [3.545, 0.062, 17.121], [3.955, 3.239, 19.983], [9.415, 8.859, 14.175], [2.153, 5.405, 15.219], [4.134, 4.747, 15.67], [7.107, 1.453, 15.923], [0.505, 1.312, 15.241], [9.273, 4.975, 17.996], [6.399, 1.461, 14.258], [9.134, 6.775, 19.906], [1.424, 3.124, 20.052], [7.722, 5.209, 16.218], [10.336, 7.082, 16.442], [6.704, 5.028, 18.315], [8.707, 7.424, 12.036], [5.252, 2.395, 11.926], [0.81, 3.066, 13.915], [6.128, 3.408, 16.297], [0.571, 4.431, 15.068], [0.614, 3.181, 16.516], [2.806, 7.806, 11.99], [4.28, 0.87, 13.847], [1.327, 5.09, 18.337]]}, "structure_after_r2SCAN": {"cell_angstrom": [10.5, 10.5, 29.0], "elements": "O O O O O Si Si Si Si O Si Si O O O O O O O O Si Si O O Si Si O O O O Si O O Si Si O O Si O O Si Si Si Si O Si O O O O O O Si Si O O O Si O O O O O Si O O O O O Si O O Hf O Hf Hf Hf Hf O O O O O O O O O O O Hf O O O O O O O O O O O O O O Hf Hf Hf O O O O O Hf Hf Hf O O O O O Hf Hf Hf Hf Hf Hf O Hf O Hf Hf O O O O O Hf Hf O O Hf O O O Ta Ta O O O Y Ta Y O O O O Y O O O O O O Ta O O Y O", "tags": "011010011110010011100101011000111100001111111011100001110000000000111001221111211121211221222121121212211212212121211212122122221122111121222112111111111111111111111111", "positions_angstrom": [[1.5, 6.109, 8.433], [8.448, 4.938, 14.52], [2.256, 0.824, 12.237], [9.453, 1.032, 5.106], [4.316, 9.052, 13.608], [4.208, 8.184, 6.112], [9.647, 2.476, 5.901], [9.176, 8.763, 12.447], [1.093, 7.618, 11.456], [4.125, 9.638, 10.898], [7.188, 4.574, 9.417], [3.072, 6.487, 8.3], [7.533, 4.379, 7.803], [0.283, 8.636, 12.401], [8.498, 3.562, 5.488], [2.8, 2.696, 7.426], [2.067, 1.365, 9.621], [0.052, 1.87, 11.264], [5.206, 7.399, 11.702], [9.347, 2.106, 7.464], [7.524, 4.675, 6.216], [9.193, 6.178, 10.944], [7.769, 8.031, 7.545], [4.456, 4.967, 11.714], [6.704, 9.218, 7.575], [0.26, 7.071, 8.747], [6.746, 7.38, 15.454], [3.265, 4.152, 5.341], [8.193, 6.123, 5.832], [9.105, 8.671, 5.305], [1.679, 1.809, 11.134], [7.909, 2.1, 11.602], [9.082, 0.604, 9.601], [6.408, 2.111, 10.966], [9.963, 10.041, 5.618], [0.976, 9.902, 5.098], [5.645, 8.907, 6.39], [2.952, 1.328, 8.29], [6.225, 0.597, 10.473], [2.451, 3.264, 11.282], [4.901, 6.154, 10.702], [4.054, 8.489, 12.076], [9.131, 1.121, 11.131], [3.831, 3.53, 12.093], [9.414, 6.506, 9.394], [2.338, 2.895, 5.869], [8.871, 10.268, 11.986], [3.648, 6.592, 9.791], [6.114, 5.766, 9.707], [3.351, 7.867, 7.465], [0.69, 3.065, 5.737], [9.98, 10.101, 7.24], [4.397, 5.188, 5.979], [5.082, 10.26, 9.721], [5.836, 9.068, 8.946], [3.534, 3.327, 13.676], [5.934, 4.643, 5.776], [2.359, 10.478, 5.713], [3.961, 5.355, 7.548], [3.424, 9.337, 5.292], [2.252, 0.192, 7.346], [2.692, 1.472, 5.119], [4.458, 0.77, 8.554], [8.807, 7.499, 6.438], [10.143, 7.243, 7.301], [4.354, 6.725, 5.364], [0.897, 8.089, 9.882], [8.281, 4.841, 10.679], [6.481, 3.165, 9.748], [9.003, 0.622, 8.022], [7.481, 0.161, 7.592], [0.241, 6.169, 11.581], [2.796, 4.974, 23.201], [3.946, 3.223, 23.626], [6.78, 8.577, 19.452], [4.567, 3.159, 18.185], [-0.904, 6.758, 18.272], [-0.861, 10.147, 18.329], [9.196, 3.233, 23.63], [0.434, 10.27, 20.01], [0.377, 8.429, 18.102], [4.391, 0.16, 15.997], [1.504, 3.231, 23.576], [8.148, 3.342, 19.796], [4.267, 4.974, 21.812], [5.636, 3.229, 19.936], [0.396, 6.743, 20.021], [4.266, 8.476, 21.809], [9.193, 10.232, 23.624], [5.055, 8.593, 15.701], [6.751, 10.23, 23.575], [6.793, 8.48, 21.618], [4.268, 1.477, 21.807], [1.881, 0.486, 15.29], [1.502, 10.228, 23.572], [8.175, 10.152, 19.752], [0.848, 0.876, 17.692], [1.546, 1.483, 21.617], [8.025, 1.954, 15.529], [1.544, 8.481, 21.612], [8.802, 1.516, 18.178], [3.944, 10.226, 23.622], [3.941, 6.724, 23.624], [2.854, 6.8, 19.334], [4.398, 6.619, 18.054], [0.132, 10.232, 22.099], [1.876, 1.468, 19.447], [6.795, 4.978, 21.62], [9.192, 6.729, 23.626], [5.537, 8.252, 17.781], [6.75, 6.733, 23.575], [6.747, 9.884, 15.85], [5.385, 3.227, 22.1], [7.121, 1.422, 19.54], [0.135, 3.233, 22.101], [2.768, 10.061, 18.984], [5.552, 6.744, 19.924], [6.796, 1.482, 21.619], [5.711, 10.256, 19.983], [6.754, 3.23, 23.576], [1.839, 4.939, 19.444], [2.794, 8.476, 23.198], [8.045, 8.479, 23.203], [7.024, 5.047, 19.558], [5.381, 6.726, 22.1], [8.048, 4.979, 23.204], [1.5, 6.731, 23.568], [2.8, 1.476, 23.2], [3.147, 8.591, 16.747], [-0.951, 3.395, 18.32], [5.383, 10.228, 22.1], [-0.984, 8.481, 21.813], [6.042, 1.671, 17.854], [3.16, 4.786, 17.688], [8.24, 8.517, 17.896], [9.499, 9.975, 16.243], [8.048, 1.482, 23.204], [1.68, 8.459, 19.578], [-0.982, 1.485, 21.813], [1.545, 4.976, 21.615], [0.13, 6.73, 22.096], [4.5, 6.447, 15.926], [3.222, 1.694, 17.756], [-0.984, 4.98, 21.811], [8.34, 8.471, 15.789], [2.715, -0.049, 16.917], [2.966, 3.225, 19.694], [8.721, 8.688, 13.973], [1.298, 5.315, 14.817], [3.269, 4.723, 15.384], [6.33, 1.391, 15.775], [-0.236, 1.298, 15.409], [8.277, 4.967, 17.776], [5.726, 1.356, 14.07], [8.123, 6.753, 19.682], [0.445, 3.082, 19.799], [6.843, 5.175, 15.913], [9.385, 6.965, 16.228], [5.717, 5.056, 17.997], [8.499, 7.482, 11.669], [5.014, 2.44, 11.752], [-0.002, 2.848, 13.836], [5.246, 3.329, 16.081], [-0.297, 4.353, 14.789], [-0.235, 3.299, 16.373], [2.607, 7.711, 12.006], [3.618, 0.873, 13.814], [0.345, 5.088, 18.156]]}, "run_times": ["melt and quench of 2 cells with the learned potential PET-MAD, 64 runs (168 atoms): 2,266 to 6,217 s each on 4 vCPUs (AMD EPYC, Intel Xeon).", "r²SCAN relaxation, 128 runs (168 atoms): 132 to 744 s each on 16 vCPUs (AMD EPYC, Intel Xeon).", "HSE06 single point, 4 runs (168 atoms): 416 to 631 s each on 16 vCPUs (AMD EPYC)."]}